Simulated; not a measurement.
{"formula": "C14H24Cl12MnN8Nb6", "space_group": "Fm-3m", "property": "phonon spectrum", "method": {"name": "harmonic phonons by finite displacements in r²SCAN+rVV10", "program": "The DFT code for the forces and phonopy 4.13 for the interpolation, with our own scripts for the force constants and sums", "known_error": "In our tests of r²SCAN on magnetic insulators, mostly with a U, the highest optical frequency at Γ, without any longitudinal shift, was typically 1% from the measured one and at worst 35% (17 crystals), and the entropy, which lacks the spins' part, up to 22% too low (4)."}, "notes": ["The force constants are from frozen waves at 2 distinct wavevectors, on a superlattice that is at least 15 Å across.", "The LO–TO splitting is from Born charges and ε∞ found by perturbation theory with PBEsol+U, on the crystal as relaxed in PBEsol+U, with a U of 3.9 eV on Mn, so the longitudinal modes and the highest frequency are less sure than the rest.", "The optical frequencies at Γ are without the shift of the longitudinal modes.", "The sums over the modes are given whether or not the crystal survives to each temperature, and leave out anharmonicity, thermal expansion and the spins' part.", "An instability between the calculated wavevectors could be missed, as could a weak one to a uniform strain.", "The Debye temperature is that of a Debye spectrum with the same mean frequency, and can lie far from the usual one, which rests on the sound waves.", "The dispersion's lines are in the reciprocal axes of the conventional cell, and run from Γ up to the wave that doubles the primitive cell. A point with * is interpolated, which is least sure for the lowest branches, and can make a real mode imaginary. At ζ = 0 the longitudinal modes have their shift for that direction. Only the lowest and the highest modes are listed, and … stands for the rest.", "The remaining notes are on the crystal's structure and ground state.", "Without a U, the gap in r²SCAN+rVV10 of a compound with moments on an open d shell can be several times too narrow.", "r²SCAN+rVV10 can choose the wrong magnetic order, or give one to a crystal that really has none."], "caution": "The crystal's structure or ground state is in some doubt; see the notes after the results.", "values": {"has_imaginary_modes": false, "highest_frequency_cm-1": 3173, "optical_frequencies_at_gamma_cm-1": [23, 23, 23, 80, 80, 80, 80, 80, 80, 95, 95, 95, 106, 106, 106, 114, 114, 114, 119, 119, 119, 120, 120, 129, 129, 129, 140, 140, 140, 156, 156, 156, 156, 156, 156, 158, 158, 158, 158, 166, 166, 166, 166, 166, 166, 168, 168, 186, 186, 186, 190, 192, 225, 234, 234, 234, 241, 241, 241, 242, 248, 248, 264, 264, 264, 276, 276, 276, 295, 295, 295, 295, 295, 296, 296, 296, 310, 310, 310, 318, 318, 318, 321, 321, 321, 329, 348, 348, 348, 352, 352, 352, 360, 360, 360, 371, 371, 371, 371, 377, 377, 386, 386, 386, 395, 395, 395, 429, 450, 450, 450, 450, 450, 450, 746, 747, 943, 943, 943, 943, 943, 943, 1063, 1063, 1063, 1063, 1063, 1063, 1177, 1177, 1177, 1177, 1295, 1295, 1295, 1296, 1296, 1296, 1429, 1429, 1429, 1429, 1429, 1429, 1460, 1460, 1460, 1461, 1461, 1461, 1470, 1470, 1474, 1474, 1484, 1486, 1505, 1505, 1505, 1506, 1506, 1506, 2208, 2208, 2209, 2209, 2209, 2212, 3065, 3065, 3065, 3065, 3065, 3065, 3071, 3071, 3168, 3168, 3168, 3168, 3168, 3168, 3168, 3168, 3168, 3168, 3172, 3172, 3172, 3172, 3172, 3172], "highest_longitudinal_frequency_at_gamma_cm-1": 3173, "frequencies_at_zone_boundary_cm-1": {"X": [26, 27, 27, 42, 49, 49, 71, 77, 77, 80, 80, 85, 85, 87, 96, 112, 112, 112, 113, 114, 114, 114, 115, 116, 116, 118, 124, 125, 125, 135, 135, 140, 144, 144, 151, 154, 154, 154, 154, 157, 157, 161, 165, 167, 167, 168, 174, 176, 176, 179, 186, 191, 191, 193, 194, 222, 234, 234, 236, 236, 242, 242, 242, 248, 248, 263, 263, 264, 276, 277, 277, 292, 293, 295, 295, 295, 295, 296, 296, 310, 310, 311, 311, 312, 318, 321, 321, 322, 326, 348, 352, 352, 352, 356, 356, 361, 361, 362, 371, 371, 371, 372, 377, 381, 381, 387, 394, 394, 394, 395, 424, 450, 450, 450, 450, 450, 450, 746, 747, 942, 942, 942, 943, 943, 943, 1063, 1063, 1063, 1063, 1063, 1063, 1177, 1177, 1177, 1177, 1295, 1295, 1295, 1295, 1295, 1296, 1429, 1429, 1429, 1429, 1429, 1430, 1460, 1460, 1460, 1460, 1460, 1461, 1470, 1471, 1472, 1473, 1484, 1484, 1503, 1504, 1504, 1506, 1506, 1507, 2208, 2209, 2210, 2210, 2210, 2212, 3065, 3065, 3065, 3065, 3065, 3065, 3071, 3071, 3168, 3168, 3168, 3168, 3168, 3168, 3168, 3168, 3168, 3168, 3172, 3172, 3172, 3172, 3172, 3172]}, "dispersion_cm-1": {"(ζ, 0, 0)": {"ζ = 0": [0, 0, 0, 23, 23, 23, 80, 80, 80, 80, 80, 84, 95, 95, 95, 106, 106, 106, 114, 114, 114, 119, 119, 119, 120, 120, 129, 129, 130, 140, 140, 140, 156, 156, 156, 156, 156, 156, "…", 3168, 3168, 3168, 3168, 3168, 3168, 3168, 3168, 3168, 3168, 3172, 3172, 3172, 3172, 3172, 3173], "ζ = 1/2*": [17, 17, 25, 41, 41, 44, 76, 76, 76, 84, 84, 84, 84, 88, 96, 106, 108, 112, 112, 114, 114, 114, "…", 3168, 3168, 3168, 3168, 3172, 3172, 3172, 3172, 3172, 3172], "ζ = 1": [26, 27, 27, 42, 49, 49, 71, 77, 77, 80, 80, 85, 85, 87, 96, 112, 112, 112, 113, 114, 114, 114, "…", 3168, 3168, 3172, 3172, 3172, 3172, 3172, 3172]}, "(ζ, ζ, 0)": {"ζ = 0": [0, 0, 0, 23, 23, 23, 80, 80, 80, 80, 80, 84, 95, 95, 95, 106, 106, 106, 114, 114, 114, 119, 119, 119, 120, 120, 129, 129, 130, 140, 140, 140, 156, 156, 156, 156, 156, 156, "…", 3168, 3168, 3168, 3168, 3168, 3168, 3168, 3168, 3168, 3168, 3172, 3172, 3172, 3172, 3172, 3173], "ζ = 1/2*": [26, 37, 40, 42, 47, 51, 75, 75, 76, 79, 80, 83, 86, 87, 89, "…", 3172, 3172, 3172, 3172, 3172, 3172], "ζ = 1": [26, 27, 27, 42, 49, 49, 71, 77, 77, 80, 80, 85, 85, 87, 96, 112, 112, 112, 113, 114, 114, 114, "…", 3168, 3168, 3172, 3172, 3172, 3172, 3172, 3172]}, "(ζ, ζ, ζ)": {"ζ = 0": [0, 0, 0, 23, 23, 23, 80, 80, 80, 80, 80, 84, 95, 95, 95, 106, 106, 106, 114, 114, 114, 119, 119, 119, 120, 120, 129, 129, 130, 140, 140, 140, 156, 156, 156, 156, 156, 156, "…", 3168, 3168, 3168, 3168, 3168, 3168, 3168, 3168, 3168, 3168, 3172, 3172, 3172, 3172, 3172, 3173], "ζ = 1/4*": [24, 24, 33, 35, 35, 36, 78, 78, 79, 81, 81, 84, 85, 90, 90, 110, 110, 111, 114, 114, 114, 116, 116, "…", 3168, 3168, 3168, 3168, 3168, 3168, 3172, 3172, 3172, 3172, 3172, 3173], "ζ = 1/2*": [37, 37, 44, 46, 46, 57, 74, 76, 76, 78, 78, 78, 81, 89, 89, 103, 103, 113, 113, 113, 113, 113, 113, "…", 3168, 3168, 3168, 3168, 3172, 3172, 3172, 3172, 3172, 3173]}}, "density_of_states": {"bin_width_cm-1": 200, "percent_of_modes": [28, 28, 4, 1, 3, 5, 3, 12, 0, 0, 0, 3, 0, 0, 0, 12]}, "mean_frequency_cm-1": 908, "mean_frequency_by_element_cm-1": {"Mn": 166, "Nb": 223, "C": 716, "N": 596, "H": 1675, "Cl": 210}, "debye_temperature_of_the_mean_frequency_K": 1742, "widest_gap_cm-1": 853, "branch_groups": [{"branches": 6, "range_cm-1": [0, 57], "kinetic_energy_percent": {"Cl": 39, "Nb": 36, "C": 12, "N": 11}}, {"branches": 49, "range_cm-1": [71, 198], "kinetic_energy_percent": {"Cl": 30, "N": 22, "C": 20, "Nb": 12, "H": 10}}, {"branches": 10, "range_cm-1": [222, 248], "kinetic_energy_percent": {"Cl": 67, "Nb": 25}}, {"branches": 3, "range_cm-1": [259, 264], "kinetic_energy_percent": {"Cl": 59, "Nb": 32}}, {"branches": 3, "range_cm-1": [276, 277], "kinetic_energy_percent": {"Cl": 51, "Nb": 47}}, {"branches": 8, "range_cm-1": [292, 296], "kinetic_energy_percent": {"H": 71, "Cl": 25}}, {"branches": 10, "range_cm-1": [310, 329], "kinetic_energy_percent": {"Cl": 50, "C": 24, "Nb": 19}}, {"branches": 21, "range_cm-1": [346, 410], "kinetic_energy_percent": {"C": 54, "N": 16, "Nb": 14}}, {"branches": 1, "range_cm-1": [423, 429], "kinetic_energy_percent": {"N": 47, "C": 39, "Nb": 13}}, {"branches": 6, "range_cm-1": [450, 451], "kinetic_energy_percent": {"C": 48, "H": 40, "N": 13}}, {"branches": 2, "range_cm-1": [746, 747], "kinetic_energy_percent": {"C": 81, "H": 19}}, {"branches": 6, "range_cm-1": [942, 943], "kinetic_energy_percent": {"C": 41, "H": 32, "N": 28}}, {"branches": 6, "range_cm-1": [1063, 1063], "kinetic_energy_percent": {"H": 82, "C": 18}}, {"branches": 4, "range_cm-1": [1177, 1177], "kinetic_energy_percent": {"H": 74, "C": 26}}, {"branches": 6, "range_cm-1": [1295, 1296], "kinetic_energy_percent": {"H": 44, "N": 33, "C": 23}}, {"branches": 6, "range_cm-1": [1429, 1430], "kinetic_energy_percent": {"H": 87, "C": 11}}, {"branches": 6, "range_cm-1": [1460, 1461], "kinetic_energy_percent": {"H": 97}}, {"branches": 4, "range_cm-1": [1470, 1474], "kinetic_energy_percent": {"H": 98}}, {"branches": 2, "range_cm-1": [1484, 1486], "kinetic_energy_percent": {"H": 83, "C": 17}}, {"branches": 6, "range_cm-1": [1503, 1507], "kinetic_energy_percent": {"H": 94}}, {"branches": 6, "range_cm-1": [2208, 2212], "kinetic_energy_percent": {"C": 55, "N": 45}}, {"branches": 8, "range_cm-1": [3065, 3071], "kinetic_energy_percent": {"H": 98}}, {"branches": 16, "range_cm-1": [3167, 3173], "kinetic_energy_percent": {"H": 90}}], "zero_point_energy_meV_per_atom": 168.8, "vibrational_free_energy_meV_per_atom": {"50 K": 169, "100 K": 167, "200 K": 158, "298 K": 144, "600 K": 73, "1000 K": -64}, "vibrational_entropy_J_per_K_mol_atoms": {"50 K": 1.7, "100 K": 5.0, "200 K": 11.6, "298 K": 16.7, "600 K": 27.8, "1000 K": 37.5}, "isochoric_heat_capacity_J_per_K_mol_atoms": {"50 K": 3.0, "100 K": 7.1, "200 K": 11.7, "298 K": 13.9, "600 K": 17.7, "1000 K": 20.5}, "isochoric_specific_heat_at_298_K_J_per_g_K": 0.671, "mean_on_site_force_constant_N_per_m": {"Mn": 102, "Nb": 335, "C": 792, "N": 687, "H": 234, "Cl": 108}, "rms_displacement_along_one_axis_at_298_K_Å": {"Mn": 0.105, "Nb": 0.104, "C": 0.162, "N": 0.182, "H": 0.246, "Cl": 0.132}, "rms_displacement_along_one_axis_at_0_K_Å": {"Mn": 0.047, "Nb": 0.037, "C": 0.076, "N": 0.081, "H": 0.156, "Cl": 0.056}}, "structure": {"cell": {"a": 15.365}, "sites": [["Mn", "4a", 0, 0, 0], ["Nb", "24e", 0.3654, 0, 0], ["C", "24e", 0.219, 0, 0], ["C", "32f", 0.1938, 0.1938, 0.1938], ["N", "8c", 0.25, 0.25, 0.25], ["N", "24e", 0.1435, 0, 0], ["H", "96k", 0.1533, 0.1533, 0.2355], ["Cl", "48i", 0.5, 0.1593, 0.1593]], "relaxed_in": "r²SCAN+rVV10", "starting_structure": "a measured one from the Crystallography Open Database"}, "ground_state": {"method": "r²SCAN+rVV10", "program": "dft", "energy_above_hull_meV_per_atom": 258, "magnetic_order": "ferromagnetic", "kind_of_order_is_decided_in_this_method": false}, "notes_on_the_results": {"notes": ["The zone's boundary is listed only where a wave doubles the cell. The softest mode there has 34% of its kinetic energy on Cl, 29% on N, 21% on Nb and 15% on C, and moves the atoms mostly across the wavevector. N moves furthest.", "The forces are those of its calculated ferromagnetic order at 0 K.", "The remaining notes are on the crystal's structure and ground state.", "The magnetic order is undecided, since the lowest states are too close to rank with confidence. The spins lie 10.9 Å or more apart and hardly couple, so they would be paramagnetic at all but the lowest temperatures."]}, "run_times": {"this_property": ["r²SCAN+rVV10 single point, 32 runs (spin-polarised): from 36 s (65 atoms, 4×4×4 k-mesh) to 4.7 min (130 atoms, 32 k-points) on 16 vCPUs (AMD EPYC), summing to 92 min.", "PBEsol+U single point (65 atoms, 16 k-points, spin-polarised): 19 s on 4 vCPUs (AMD EPYC).", "PBEsol+U relaxation, 2 runs (65 atoms, spin-polarised): 15 s (4×4×4 k-mesh, 2 steps) and 21 s (16 k-points, 7 steps) on 16 vCPUs (AMD EPYC).", "PBEsol+U single point with band energies, 2 runs (65 atoms, 4×4×4 k-mesh, spin-polarised): 16 s (bands at 8 k-points) and 20 s (bands at 6 k-points) on 16 vCPUs (AMD EPYC).", "PBEsol+U DFPT permittivity and Born charges with their ground state (65 atoms, 3×3×3 k-mesh, further k-points of its own for the field's response, spin-polarised): 58 s on 16 vCPUs (AMD EPYC).", "phonopy, phonon spectrum and thermal properties from given force constants (65 atoms): 11 s on 4 vCPUs (AMD EPYC).", "phonopy, phonon density of states from given force constants (65 atoms): 5 s on 4 vCPUs (AMD EPYC).", "phonopy, phonon dispersion from given force constants (65 atoms): 3 s on 4 vCPUs (AMD EPYC).", "Together these used 25 vCPU-hours."]}}